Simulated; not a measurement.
{"formula": "SrFeGe", "space_group": "P4/nmm", "property": "altermagnetism and spin splitting", "method": {"name": "r²SCAN", "program": "dft", "known_error": "Its classing of a given order agreed with a second analysis for all 137 antiferromagnets in our tests, so it is as sure as the calculated order and structure."}, "notes": ["These values belong to the calculated collinear order, which may well not be the real one, and another order would have others.", "In the calculated order, spins are opposed in half of the Fe–Fe pairs at 3.05 Å and in all at 4.32 Å. The real crystal's pattern can be another.", "The remaining notes are on the crystal's structure and ground state.", "r²SCAN puts the magnetic metals Cr, Fe and Co too low in energy beside many of their compounds, so one that has been made can seem unstable, most of all where that element is among its competing phases.", "r²SCAN can give a metal moments that are too large, or that the real one lacks, and can choose the wrong order."], "caution": "The crystal's structure or ground state is in some doubt; see the notes after the results.", "structure": {"origin_choice": 2, "cell": {"a": 4.317, "c": 7.321}, "sites": [["Sr", "2c", 0.25, 0.25, 0.3234], ["Fe", "2a", 0.75, 0.25, 0], ["Ge", "2c", 0.25, 0.25, 0.8128]], "relaxed_in": "r²SCAN", "starting_structure": "a guess, made by putting other elements into a known structure and scaling its cell"}, "values": {"is_altermagnet": false, "largest_spin_moment_within_a_sphere_μB": 2.94}, "ground_state": {"method": "r²SCAN", "program": "dft", "energy_above_hull_meV_per_atom": 160, "magnetic_order": "antiferromagnetic"}, "notes_on_the_results": {"notes": ["It isn't an altermagnet, since a translation takes one spin's atoms to the other's, which makes the two spins' bands the same at every k-point. None of the orders that were searched is one.", "The remaining notes are on the crystal's structure and ground state.", "In its magnetic order, a distortion strains the crystal by up to 1.4%, which is averaged out in the structure that is given."]}}